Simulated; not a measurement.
{"material": "rutile TiO₂ with 2 Te for Ti in 8 formula units, with its cations in a quasi-random order, stress-free", "wanted": "its energy against competing phases", "series": ["rutile TiO₂ with 2 M for Ti in 8 formula units, with its cations in a quasi-random order, stress-free: M changes", "rutile TiO₂ with n times 1 Te for Ti, with its cations in a quasi-random order, stress-free: the share changes"], "method": "Plane-wave PAW DFT in VASP 6.6.1 (a patched build, r10), at 0 K and without spin, in a neutral periodic cell, Ti₆Te₂O₁₆. It has a cutoff of 600 eV, mostly the GW potentials, a correction for Pulay stress, and 16 k-points, moved a quarter of a step off Γ. Its cations' order is the one in that cell whose pair correlations are nearest to a random alloy's. The learned potential PET-MAD searched for distortions from 34 shaken starts, and PBEsol relaxed its lowest 2 minima and went on from the lowest. As the cell repeats, its added Te atoms form endless rows of sites under 4.7 Å apart. Each functional relaxed the atoms and the lattice itself, and went on downhill wherever a vibration at Γ was unstable, alone or with a strain, whose stiffness was taken from the learned potential. So only distortions with this cell's period were tried. Each other phase has its own search and relaxations, in a cell and on a k-mesh of its own. The α-PbO₂-type and brookite cells had no test of their vibrations in DFT. HSE06's energies are for the r²SCAN+rVV10 structures, as PBEsol's on a fine k-mesh plus the hybrid's change from it on a coarse one.", "definitions": "A formula unit is that of the undoped host, TiO₂, with its share of any added or missing atoms. Energies have no zero-point or thermal part, and no surfaces. A cell's framework is the bonds of the cations on Ti's sites, up to 1.3 times each one's mean length. The cell counts as its phase while it keeps most of the ideal framework's bonds, gains few others, and keeps roughly its shape, so it may be tilted, distorted, or rebuilt around a dopant. Coordinations are Hoppe's effective ones.", "known_errors": ["Against measurements, where the first method is judged by marks that were set beforehand.", "The enthalpy from undoped rutile to anatase, brookite and α-PbO₂-type TiO₂, in r²SCAN+rVV10, PBEsol, the LDA and HSE06: 3 changes are off by 169%, 287%, 240% and 305% of their mean size (mark 50%); the sign is right in 0, 0, 0 and 0 of 3 (mark 100%). That misses.", "Every method here puts undoped anatase, brookite and α-PbO₂-type TiO₂ below rutile, though all three are measured to lie above it.", "In four cases, finer k-meshes moved these energies by up to 1.5 meV per formula unit (6% of that difference), and HSE06's by up to 4 meV (1% of that one).", "A doped cell is one arrangement, and not an average over them. So the arrangement, and the cell's shape, can decide the sign of a change, and of a trend with the share.", "The learned potential slightly favours polar forms. Of the first 135 cells that were searched again from another seed, two ended lower, by 1 and 4 meV per formula unit. "], "the anatase phase's energy over the rutile one's, in meV per formula unit": {"r²SCAN+rVV10": -50.6, "PBEsol": -71.3, "LDA": -21.7, "HSE06": -166.5, "methods_agree_on_the_sign": "yes"}, "the α-PbO₂-type phase's energy over the rutile one's, in meV per formula unit": {"r²SCAN+rVV10": -60.1, "PBEsol": -43.0, "LDA": -47.2, "HSE06": -46.9, "methods_agree_on_the_sign": "yes"}, "the brookite phase's energy over the rutile one's, in meV per formula unit": {"r²SCAN+rVV10": -19.3, "PBEsol": -36.9, "LDA": -20.5, "HSE06": -60.9, "methods_agree_on_the_sign": "yes"}, "changes": {"from": "rutile TiO₂, stress-free", "the anatase phase's energy over the rutile one's, in meV per formula unit": {"r²SCAN+rVV10": -46.3, "PBEsol": -8.5, "LDA": 12.9, "HSE06": -75.2, "methods_agree_on_the_sign": "no"}, "the α-PbO₂-type phase's energy over the rutile one's, in meV per formula unit": {"r²SCAN+rVV10": -33.5, "PBEsol": -20.6, "LDA": -18.7, "HSE06": -40.7, "methods_agree_on_the_sign": "yes"}, "the brookite phase's energy over the rutile one's, in meV per formula unit": {"r²SCAN+rVV10": -3.6, "PBEsol": 4.4, "LDA": 10.9, "HSE06": -20.1, "methods_agree_on_the_sign": "no"}}, "each_phase_in_r²SCAN+rVV10": {"rutile": {"space_group": "Cm", "a_b_c_A": [4.677, 4.677, 3.09], "volume_per_formula_unit_A3": 33.79, "mean_bond_A_and_coordination": {"Ti": [1.957, 5.6], "Te": [2.037, 4.6]}, "framework's_bonds": {"ideal": 48, "lost": 0, "new": 0}, "largest_shift_from_an_ideal_site_A": 0.39, "HSE06_gap_eV": 2.52}, "anatase": {"space_group": "P-1", "a_b_c_A": [3.864, 3.773, 10.745], "volume_per_formula_unit_A3": 38.68, "mean_bond_A_and_coordination": {"Ti": [1.92, 5.4], "Te": [1.967, 3.8]}, "framework's_bonds": {"ideal": 48, "lost": 4, "new": 0}, "largest_shift_from_an_ideal_site_A": 0.86, "HSE06_gap_eV": 3.5}, "α-PbO₂-type": {"space_group": "Pc", "a_b_c_A": [4.771, 5.626, 4.973], "volume_per_formula_unit_A3": 33.34, "mean_bond_A_and_coordination": {"Ti": [1.929, 5.0], "Te": [2.047, 4.7]}, "framework's_bonds": {"ideal": 48, "lost": 0, "new": 0}, "largest_shift_from_an_ideal_site_A": 0.45, "HSE06_gap_eV": 2.75}, "brookite": {"space_group": "Pc", "a_b_c_A": [9.522, 5.493, 5.389], "volume_per_formula_unit_A3": 35.23, "mean_bond_A_and_coordination": {"Te": [2.056, 4.9], "Ti": [1.948, 5.5]}, "framework's_bonds": {"ideal": 48, "lost": 0, "new": 0}, "largest_shift_from_an_ideal_site_A": 0.48, "HSE06_gap_eV": 3.09}}, "run_times": ["a search with the learned potential PET-MAD, 4 runs (24 atoms): 63 to 151 s each on 16 vCPUs (AMD EPYC, Intel Xeon).", "PBEsol relaxation in VASP, 10 runs (24 atoms): 62 to 1,164 s each on 16 vCPUs (AMD EPYC, Intel Xeon).", "PBEsol forces on displaced atoms in VASP, 11 runs (24 atoms): 617 to 2,246 s each on 16 vCPUs (AMD EPYC, Intel Xeon).", "r²SCAN+rVV10 relaxation in VASP, 6 runs (24 atoms): 351 to 1,560 s each on 16 vCPUs (AMD EPYC).", "PBEsol permittivity and Born charges by perturbation theory in VASP, 3 runs (24 atoms): 571 to 1,030 s each on 16 vCPUs (AMD EPYC, Intel Xeon).", "r²SCAN+rVV10 forces on displaced atoms in VASP, 13 runs (24 atoms): 445 to 1,657 s each on 16 vCPUs (AMD EPYC).", "r²SCAN+rVV10 relaxation under constant forces in VASP, 6 runs (24 atoms): 891 to 2,583 s each on 16 vCPUs (AMD EPYC, Intel Xeon).", "r²SCAN+rVV10 levels on a fine mesh in VASP (24 atoms): 576 s on 16 vCPUs (AMD EPYC).", "PBEsol relaxation under constant forces in VASP, 3 runs (24 atoms): 753 to 1,233 s each on 16 vCPUs (AMD EPYC).", "PBEsol levels on a fine mesh in VASP, 5 runs (24 atoms): 213 to 429 s each on 16 vCPUs (AMD EPYC, Intel Xeon).", "LDA relaxation in VASP, 4 runs (24 atoms): 114 to 598 s each on 16 vCPUs (AMD EPYC).", "LDA forces on displaced atoms in VASP, 5 runs (24 atoms): 180 to 597 s each on 16 vCPUs (AMD EPYC, Intel Xeon).", "LDA permittivity and Born charges by perturbation theory in VASP (24 atoms): 893 s on 16 vCPUs (AMD EPYC).", "LDA relaxation under constant forces in VASP, 2 runs (24 atoms): 414 to 528 s each on 16 vCPUs (AMD EPYC).", "LDA levels on a fine mesh in VASP (24 atoms): 358 s on 16 vCPUs (AMD EPYC).", "HSE06 single point in VASP, 4 runs (24 atoms): 625 to 1,018 s each on 32 vCPUs (AMD EPYC, Intel Xeon).", "dielectric-dependent hybrid single point in VASP (24 atoms): 485 s on 32 vCPUs (AMD EPYC)."]}